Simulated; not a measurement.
{"formula": "NaBe2(BO3)F2", "space_group": "C2", "property": "phonon spectrum", "method": {"name": "harmonic phonons by finite displacements in r²SCAN", "program": "Our DFT code for the forces and phonopy 4.13 for the dynamical matrices, with our own scripts for the force constants, their interpolation and the sums", "known_error": "In our tests of r²SCAN, 11 of 136 crystals with a measured structure had an imaginary mode, and in 7 crystals whose lowest mode was at 20i to 73i cm⁻¹, VASP's lay within 9 cm⁻¹ of it. Those tests had phonopy's usual interpolation, and not this one, which hasn't been tested against measurement. It's least sure for the softest sound waves, which it can make too stiff or too soft, above all in layers, chains or molecules."}, "notes": ["The force constants are from frozen waves at 6 distinct wavevectors, on a superlattice that is at least 15 Å across.", "The LO–TO splitting is from Born charges and ε∞ found by perturbation theory in our DFT code with r²SCAN.", "The optical frequencies at Γ are without the shift of the longitudinal modes.", "The zone's boundary is listed only where a wave doubles the cell.", "A negative frequency is an imaginary one.", "Wavevectors q are in the reciprocal axes of the conventional cell.", "The remaining notes are on the crystal's structure and ground state.", "The gap in r²SCAN is typically 20 to 30% too narrow, by our tests."], "caution": "Some of these results are doubtful; see the notes after them.", "values": {"has_imaginary_modes": true, "most_imaginary_frequency_cm-1": -41, "most_imaginary_at": "Γ", "highest_frequency_cm-1": 1435, "optical_frequencies_at_gamma_cm-1": [-41, 48, 68, 71, 84, 85, 92, 102, 106, 111, 115, 124, 133, 141, 152, 164, 176, 176, 186, 188, 192, 213, 218, 224, 234, 238, 239, 246, 248, 249, 259, 265, 271, 281, 289, 294, 305, 331, 343, 346, 347, 360, 368, 374, 376, 383, 403, 407, 409, 414, 449, 452, 455, 462, 465, 490, 530, 558, 564, 601, 644, 649, 655, 662, 669, 673, 686, 691, 718, 720, 736, 748, 750, 761, 768, 774, 784, 787, 806, 820, 822, 830, 832, 839, 854, 857, 870, 874, 875, 876, 885, 902, 908, 992, 1053, 1063, 1070, 1302, 1308, 1360, 1362, 1364, 1382, 1413, 1424], "highest_longitudinal_frequency_at_gamma_cm-1": 1426, "frequencies_at_zone_boundary_cm-1": {"q = (1/2, 1/2, 0)": [13, 40, 48, 60, 73, 83, 90, 93, 99, 104, 111, 120, 124, 130, 131, 141, 157, 163, 166, 177, 179, 186, 189, 196, 199, 208, 220, 222, 228, 232, 243, 251, 252, 256, 262, 271, 274, 278, 285, 292, 326, 332, 340, 340, 367, 368, 383, 385, 396, 396, 411, 412, 430, 431, 442, 444, 446, 449, 523, 524, 594, 596, 606, 607, 637, 638, 670, 671, 685, 685, 716, 719, 728, 733, 747, 751, 771, 777, 782, 791, 804, 806, 814, 821, 831, 833, 838, 841, 863, 868, 879, 882, 884, 891, 908, 945, 1020, 1023, 1072, 1072, 1324, 1324, 1360, 1368, 1398, 1400, 1406, 1410], "q = (1, 0, 0)": [19, 49, 59, 66, 70, 77, 82, 88, 100, 105, 111, 117, 123, 123, 128, 139, 144, 153, 169, 173, 182, 183, 188, 193, 198, 208, 208, 220, 221, 231, 233, 246, 249, 264, 266, 268, 284, 291, 302, 309, 333, 345, 346, 348, 366, 368, 375, 377, 386, 404, 408, 409, 413, 449, 453, 456, 458, 463, 491, 531, 561, 568, 603, 648, 650, 656, 661, 667, 673, 690, 696, 717, 721, 738, 746, 754, 760, 768, 783, 785, 789, 804, 818, 822, 829, 831, 841, 848, 855, 866, 871, 881, 882, 895, 912, 980, 993, 1056, 1064, 1070, 1302, 1309, 1359, 1361, 1364, 1392, 1416, 1433], "q = (1, 0, 1/2)": [30, 37, 42, 63, 86, 88, 98, 101, 110, 112, 115, 122, 130, 134, 139, 149, 150, 158, 165, 170, 177, 196, 197, 206, 209, 214, 216, 219, 226, 233, 240, 247, 260, 270, 272, 276, 283, 284, 300, 303, 315, 318, 335, 343, 350, 351, 365, 375, 408, 413, 419, 421, 432, 440, 456, 463, 492, 493, 505, 509, 519, 534, 578, 583, 648, 648, 668, 668, 677, 689, 711, 724, 727, 729, 754, 760, 768, 771, 774, 782, 803, 809, 816, 825, 833, 835, 852, 855, 858, 858, 879, 893, 898, 902, 928, 941, 1022, 1040, 1052, 1067, 1309, 1342, 1349, 1355, 1389, 1392, 1404, 1435], "q = (0, 0, 1/2)": [33, 46, 53, 60, 72, 74, 82, 90, 99, 104, 105, 121, 124, 128, 146, 156, 158, 162, 164, 167, 172, 177, 186, 195, 209, 209, 222, 224, 243, 245, 249, 257, 260, 267, 268, 278, 281, 287, 300, 309, 318, 332, 334, 340, 349, 351, 362, 377, 408, 413, 420, 422, 433, 442, 453, 459, 493, 493, 505, 509, 518, 534, 580, 582, 642, 642, 667, 667, 676, 686, 715, 720, 722, 736, 751, 760, 763, 773, 774, 781, 803, 814, 822, 827, 847, 853, 856, 857, 860, 867, 887, 889, 891, 892, 908, 916, 1024, 1041, 1051, 1068, 1310, 1341, 1349, 1355, 1400, 1408, 1412, 1432], "q = (1/2, 1/2, 1/2)": [37, 40, 57, 62, 77, 84, 88, 93, 98, 103, 105, 121, 128, 136, 140, 148, 152, 166, 169, 179, 189, 194, 200, 204, 207, 210, 215, 226, 230, 236, 242, 253, 258, 261, 268, 270, 289, 299, 304, 308, 322, 323, 333, 334, 350, 354, 360, 361, 414, 415, 419, 420, 445, 448, 458, 463, 476, 477, 487, 487, 553, 555, 558, 560, 647, 650, 669, 669, 694, 698, 710, 717, 734, 738, 752, 758, 766, 766, 788, 790, 803, 811, 825, 826, 835, 839, 855, 859, 862, 870, 871, 877, 880, 892, 916, 927, 1039, 1039, 1056, 1056, 1328, 1328, 1352, 1352, 1397, 1398, 1423, 1426]}, "dispersion_cm-1": {"(ζ, 0, 0)": {"ζ = 0": [-41, 0, 0, 0, 57, 71, 78, 85, 87, 92, 102, 106, 112, 122, 124, 133, 142, "…", 1362, 1364, 1383, 1413, 1424], "ζ = 1/2*": [-9, 41, 43, 49, 54, 74, 83, 87, 89, 100, 105, 109, 118, 121, 124, "…", 1361, 1364, 1388, 1415, 1429], "ζ = 1": [19, 49, 59, 66, 70, 77, 82, 88, 100, 105, 111, 117, 123, 123, 128, "…", 1361, 1364, 1392, 1416, 1433]}, "(0, ζ, 0)": {"ζ = 0": [-41, 0, 0, 0, 48, 68, 73, 84, 85, 92, 102, 106, 111, 115, 124, 133, 141, "…", 1364, 1382, 1413, 1424, 1426], "ζ = 1/2*": [-11, 49, 49, 56, 70, 82, 85, 94, 105, 105, 111, 118, 127, 129, 133, "…", 1372, 1395, 1399, 1400, 1432], "ζ = 1": [19, 49, 59, 66, 70, 77, 82, 88, 100, 105, 111, 117, 123, 123, 128, "…", 1361, 1364, 1392, 1416, 1433]}, "(0, 0, ζ)": {"ζ = 0": [-41, 0, 0, 0, 53, 68, 71, 84, 85, 92, 102, 106, 111, 118, 124, 133, 141, "…", 1364, 1381, 1403, 1413, 1424], "ζ = 1/4*": [-16, 36, 51, 60, 65, 69, 81, 87, 94, 97, 105, 108, 113, 125, 134, "…", 1360, 1392, 1405, 1413, 1428], "ζ = 1/2": [33, 46, 53, 60, 72, 74, 81, 90, 99, 104, 105, 121, 124, 128, 146, "…", 1355, 1400, 1408, 1412, 1432]}}, "density_of_states": {"bin_width_cm-1": 100, "percent_of_modes": [8, 14, 14, 9, 9, 4, 7, 9, 13, 2, 4, 0, 0, 5, 2], "percent_imaginary": 0.2}, "mean_frequency_cm-1": null, "zero_point_energy_meV_per_atom": null, "vibrational_entropy_J_per_K_mol_atoms": null, "isochoric_heat_capacity_J_per_K_mol_atoms": null}, "structure": {"cell": {"a": 12.523, "b": 8.674, "c": 7.582, "beta": 113.76}, "sites": [["Na", "2a", 0, 0, 0], ["Na", "2a", 0, 0.3972, 0], ["Na", "2b", 0, 0.263, 0.5], ["Na", "2b", 0, 0.8555, 0.5], ["Be", "4c", 0.1805, 0.4866, 0.7985], ["Be", "4c", 0.188, 0.7652, 0.3004], ["Be", "4c", 0.2163, 0.0172, 0.8048], ["Be", "4c", 0.2237, 0.2348, 0.3047], ["B", "4c", 0.2104, 0.7539, 0.9749], ["B", "4c", 0.2258, 0.4958, 0.4844], ["O", "4c", 0.1993, 0.6751, 0.8118], ["O", "4c", 0.2048, 0.6739, 0.1268], ["O", "4c", 0.2205, 0.4139, 0.6354], ["O", "4c", 0.2244, 0.6529, 0.4859], ["O", "4c", 0.2328, 0.9099, 0.991], ["O", "4c", 0.2381, 0.4198, 0.3351], ["F", "4c", 0.0543, 0.4416, 0.7532], ["F", "4c", 0.0642, 0.8259, 0.247], ["F", "4c", 0.0888, 0.0594, 0.6938], ["F", "4c", 0.0963, 0.196, 0.1872]], "relaxed_in": "r²SCAN", "starting_structure": "a measured one from the Crystallography Open Database"}, "ground_state": {"method": "r²SCAN", "program": "our DFT code", "energy_above_hull_meV_per_atom": 6, "magnetic_order": "none"}, "notes_on_the_results": {"notes": ["For the interpolation, each force constant, apart from the dipoles' part, which is summed by Ewald's method, is shared among its pair's periodic images, with weights that fall as the seventh power of their distance, and the shares are then adjusted to meet Born and Huang's conditions of rotational invariance and zero stress. That leaves the modes at the superlattice's own wavevectors as they were calculated.", "There are imaginary modes at 1 of the 6 wavevectors that were calculated. The lowest calculated mode is 41i cm⁻¹ at Γ. It has 55% of its kinetic energy on Na, 32% on F and 10% on O. Na moves furthest. So the crystal would distort at 0 K, unless zero-point motion prevents it. Heat can make such a structure stable, which harmonic phonons can't show.", "The sums over the modes don't count as values, since they need every mode to be real. With every imaginary mode, which is 0.2% of all, taken as a real one of the same size, the sums over the zone give a mean frequency of 535 cm⁻¹, a zero-point energy of 99.6 meV per atom, and at 298 K an entropy of 15.9 and a heat capacity of 15.3 J/(K·mol of atoms). The lowest gap in the spectrum runs from 981 to 992 cm⁻¹.", "The dispersion's lines are in the reciprocal axes of the conventional cell, and run from Γ up to the wave that doubles the primitive cell. A point with * is interpolated, which is least sure for the lowest branches, and can make a real mode imaginary, or an imaginary one real. At ζ = 0 the longitudinal modes have their shift for that direction. Only the lowest and the highest modes are listed, and … stands for the rest."]}, "run_times": {"this_property": ["Our DFT code, r²SCAN single point (36 atoms, 32 k-points): 58 s on 4 vCPUs (Intel Xeon).", "Our DFT code, r²SCAN single point, 494 runs: from 5 s (36 atoms, 32 k-points) to 63 s (72 atoms, 16 k-points) on 16 vCPUs, summing to 2.6 h.", "Our DFT code, r²SCAN DFPT permittivity and Born charges with their ground state (36 atoms, 24 k-points, further k-points of its own for the field's response): 14 s on 16 vCPUs (AMD EPYC).", "phonopy, phonon spectrum and thermal properties from given force constants (36 atoms): 13 s on 4 vCPUs (AMD EPYC).", "phonopy, phonon spectrum and thermal properties from given force constants (36 atoms): 2.7 min on 1 vCPU (Intel Xeon).", "phonopy, phonon density of states from given force constants (36 atoms): 41 s on 1 vCPU (Intel Xeon).", "phonopy, phonon dispersion from given force constants (36 atoms): 2 s on 1 vCPU (Intel Xeon).", "Together these used 41 vCPU-hours."]}}